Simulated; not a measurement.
{"formula": "YH3", "space_group": "P6_3cm", "property": "effective masses", "method": {"name": "r²SCAN without spin–orbit coupling or phonons, as the bare bands' conductivity masses, averaged over each edge's carriers at 300 K", "program": "The DFT code and BoltzTraP2 26.3.1"}, "notes": ["A carrier's mass is the harmonic mean over directions.", "The distance to the next band is the least at one k-point, among the states within 0.1 eV of the edge."], "caution": "Some of these results are doubtful; see the notes after them.", "structure": {"cell": {"a": 6.331, "c": 6.607}, "sites": [["Y", "6c", 0.3292, 0, 0], ["H", "2a", 0, 0, 0.0651], ["H", "4b", "1/3", "2/3", 0.4545], ["H", "6c", 0.3001, 0, 0.3403], ["H", "6c", 0.3571, 0, 0.6586]], "relaxed_in": "r²SCAN", "starting_structure": "a calculated one from the Materials Project"}, "values": {"electron_mass_mₑ": 0.48, "electron_masses_by_direction_mₑ": {"in the ab plane": 0.46, "along c": 0.51}, "electron_density_of_states_mass_mₑ": 0.47, "effective_density_of_conduction_states_at_300_K_per_cm3": 8.1e+18, "conduction_bottom_at": "Γ", "distance_to_the_next_conduction_band_eV": 1.22, "hole_mass_mₑ": 0.36, "hole_masses_by_direction_mₑ": {"in the ab plane": 0.39, "along c": 0.32}, "hole_density_of_states_mass_mₑ": 0.36, "effective_density_of_valence_states_at_300_K_per_cm3": 5.5e+18, "valence_top_at": "Γ", "distance_to_the_next_valence_band_eV": 1.66}, "ground_state": {"method": "r²SCAN", "program": "dft", "energy_above_hull_meV_per_atom": 0, "magnetic_order": "none"}, "notes_on_the_results": {"notes": ["The gap of these bands, 0.14 eV, is well under HSE06's with spin–orbit coupling, 0.44, so their edges may be other states than the real ones, or have other shapes.", "The remaining notes are on the crystal's structure and ground state.", "In r²SCAN, a gap as narrow as this crystal's is often half the real one, or less."], "on_the_method": {"known_error": "These bands' gap is far from HSE06's, which our tests don't cover, and a light band's mass can then be off by a factor of two or more."}}, "run_times": {"this_property": ["r²SCAN single point with band energies, 5 runs (24 atoms, 5×5×5 k-mesh): from 8 s (bands at 32 k-points) to 13 s (bands at 320 k-points) on 16 vCPUs (AMD EPYC), summing to 49 s.", "BoltzTraP2, band interpolation and Boltzmann transport (24 atoms, 2 bands, 93 irreducible k-points): 3 s on 4 vCPUs (AMD EPYC).", "Together these used 13 vCPU-minutes."]}}